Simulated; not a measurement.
{"formula": "Ca3PdCu8", "space_group": "R3m", "property": "Bader charges", "method": {"name": "r²SCAN, with Bader's analysis of the density", "program": "our DFT code", "known_error": "In our tests on over 100 crystals, our DFT code's and VASP's mean charges of an element differed by 0.01 e in the median, and by about 0.3 e at most, in perchlorates, where our DFT code's match a calculation with all the electrons."}, "notes": ["Sites are numbered by element in the order of the structure's list, and are given only where an element's atoms differ by 0.05 e or more.", "A Bader charge is not an oxidation state: in a salt it's usually smaller, and in an alloy it also counts how the atoms share the space.", "Our own script averages the atoms' charges, and gives any maximum of the density on a bond between two like atoms of a non-metal or metalloid to those atoms.", "Electrons between the atoms, as in an electride, count as an atom's unless the density has a maximum there."], "structure": {"cell": {"a": 5.096, "c": 25.117}, "sites": [["Ca", "3a", 0, 0, 0], ["Ca", "3a", 0, 0, 0.13], ["Ca", "3a", 0, 0, 0.5176], ["Pd", "3a", 0, 0, 0.6375], ["Cu", "3a", 0, 0, 0.3188], ["Cu", "3a", 0, 0, 0.8189], ["Cu", "9b", 0.1679, 0.8321, 0.4004], ["Cu", "9b", 0.1688, 0.8312, 0.9041]], "relaxed_in": "r²SCAN", "starting_structure": "a calculated one from the Alexandria database"}, "values": {"mean_charges_e": {"Ca": 1.31, "Pd": -0.65, "Cu": -0.41}, "charges_of_unlike_sites_e": {"Ca1": 1.34, "Ca2": 1.29, "Ca3": 1.29, "Cu1": -0.2, "Cu2": -0.6, "Cu3": -0.44, "Cu4": -0.38}, "mean_basin_volumes_Å3": {"Ca": 12.8, "Pd": 21.0, "Cu": 16.1}}, "ground_state": {"method": "r²SCAN", "program": "our DFT code", "energy_above_hull_meV_per_atom": 89, "magnetic_order": "none"}, "run_times": {"this_property": ["Our DFT code, r²SCAN single point with Bader charges (12 atoms, 500 k-points): 79 s on 4 vCPUs (Intel Xeon)."]}}